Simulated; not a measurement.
{"formula": "Zr2RhIn", "space_group": "P4/mmm", "property": "optical response and colour of a metal", "method": {"name": "r²SCAN", "program": "dft", "known_error": "In our tests on 21 metals, its reflectance near 633 nm missed the measured one by 4 percentage points in the median, but by 19 to 28 in copper, TiN and AuAl₂, and in an earlier test by 38 in VN."}, "notes": ["The spectrum is that of independent particles, without local fields or spin–orbit coupling. The free electrons' damping isn't calculated, but taken as 0.1 eV. The transitions between bands are smeared by 0.1 eV, and their lifetimes, which would smooth peaks and dips, are left out.", "A reflectance is a flat surface's at normal incidence, and the colour is that of its mirror reflection in daylight. They and ε are means over polarisations. The film is free-standing and has that mean ε, and the sunlight is AM1.5G. The sphere is far smaller than the wavelength, and a value for a range is a mean over photon energy.", "These are the figures of the magnetic order that is given, and can change much with that order. The plasma energy and colour can be far off if the moments are false.", "The lowest plasmon is taken as the first energy at which ε₁ rises through zero with an ε₂ under 2, or under 5 if that zero is sharp. The strongest peak of energy loss can lie far higher. Over 8 eV ε₁ often grazes zero, so the plasmon can be many eV wide, and another zero could have counted. Its energy hasn't been tested against measurement."], "caution": "The crystal's structure or ground state is in some doubt; see the notes after the results.", "values": {"unscreened_plasma_energy_of_free_electrons_eV": 3.68, "least_unscreened_plasma_energy_over_polarisations_eV": 3.58, "polarisation_of_plasmon_and_onset": "none, as they are those of the mean ε", "lowest_plasmon_eV": 12.63, "interband_onset_eV": null, "reflectance_percent": {"450 nm": 49, "550 nm": 48, "633 nm": 52, "650 nm": 52}, "permittivity_at_633_nm": {"ε1": 2.3, "ε2": 19}, "interband_ε2": {"0.5 eV": 39, "0.75 eV": 40, "1 eV": 44, "1.25 eV": 34, "1.5 eV": 26, "2 eV": 19, "3 eV": 15, "5 eV": 16}, "colour_CIELAB": {"L*": 76, "a*": 2, "b*": 0, "C*": 2}, "sunlight_absorbed_by_an_opaque_piece_percent": 44, "daylight_through_a_10_nm_film_percent": 25, "width_of_hyperbolic_range_eV": 0.0, "absorption_of_a_small_sphere_in_water_um2_per_um3": {"400 to 700 nm": 13, "700 to 1350 nm": 5.0}, "mean_interband_ε2_from_800_to_2500_nm": 37}, "structure": {"cell": {"a": 3.089, "c": 8.309}, "sites": [["Zr", "2g", 0, 0, 0.2179], ["Rh", "1c", 0.5, 0.5, 0], ["In", "1d", 0.5, 0.5, 0.5]], "relaxed_in": "r²SCAN", "starting_structure": "a calculated one from the Alexandria database"}, "ground_state": {"method": "r²SCAN", "program": "dft", "energy_above_hull_meV_per_atom": 96, "magnetic_order": "antiferromagnetic"}, "notes_on_the_results": {"notes": ["The free electrons' plasma energy is 3.68 eV (3.7 across c and 3.6 along c). The mean ε₁ first rises through zero at 0.61 eV, but with an ε₂ of 42 that is too damped to count as a plasmon. The lowest zero that is sharp, or has little loss, is the plasmon at 12.63 eV.", "Up to 8 eV, the mean ε₂ of the transitions between bands has a local peak of 44 at 1.0 eV. It is already over 1 at 0.3 eV, the lowest energy that is looked at, so no onset is given. A clear window, in which it stays under 1 just above the plasmon, is looked for only where the plasmon lies under 5 eV.", "At 633 nm, by axis, ε is −0.58 + 20i across c and 8.1 + 17i along c. Depending on the polarisation, it reflects 55% across c and 45% along c, a contrast of 9 points by the unrounded values.", "The absorption of a small sphere of it in water has no strong, clear peak between 0.5 and 5 eV, but rises to 34 μm² per μm³ by 5 eV. The sphere's plasmon needs ε₁ near −3.5 and a small ε₂.", "From 3.84 eV to 4.99 eV, ε₁ is negative for one polarisation and positive for another, and that is the widest of several such stretches. But to count as hyperbolic it has to be larger in size than ε₂ in both, and no such range is 0.05 eV wide. Within that stretch it comes nearest at 4.76 eV, where ε is −3.0 + 15i across c and 2.9 + 15i along c.", "The remaining notes are on the crystal's structure and ground state.", "DFT often gives a metal weak moments that the real one lacks, so this one's may not be real."]}, "run_times": {"this_property": ["r²SCAN single point with independent-particle optics (8 atoms, 1,350 k-points, 132 bands, k·p interpolation between the k-points, spin-polarised): 3.9 min on 16 vCPUs (Intel Xeon)."]}}